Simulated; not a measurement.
{"formula": "Pb2TeO5", "space_group": "C2/c", "property": "Seebeck coefficient against doping and temperature", "of": {"carriers": "electrons"}, "method": {"name": "Boltzmann equation at a constant relaxation time, on r²SCAN's bands with spin–orbit coupling", "program": "The DFT code and BoltzTraP2 26.3.1", "known_error": "In our only tests with gaps over 1 eV in r²SCAN, on three oxides and TiCoSb, whose gaps reach 2.2 eV, it fell short of all 14 measured coefficients, typically by a third."}, "notes": ["BoltzTraP2 interpolated the bands from 371 k-points that symmetry leaves distinct, and misses further points near the edges by about 1 meV.", "Each mass is that of one parabolic band with as many electrons and the same conductivity or Seebeck coefficient.", "The values without an axis are for grains of all orientations side by side. In so low a symmetry the axes are the conductivity's principal ones, which are found anew at each doping and temperature.", "While one sign of carrier conducts, the coefficient depends on how the relaxation time changes with energy, and not on its length. The second set of values has scattering in proportion to the density of states, which in doped crystals missed measurements by more, nearly always falling short, and sometimes had the wrong sign.", "The highest power factor is sought among the dopings of 10¹⁷ to 10²¹ per cm³ that give the coefficient the carriers' own sign, and leave the Fermi level within 0.5 eV of the gap.", "Doping only moves the Fermi level in the static crystal's bands, which is crude at 10²¹ per cm³. Phonon drag and polarons are left out, and whether the crystal can be so doped or so heated isn't calculated.", "The remaining notes are on the crystal's structure and ground state.", "The gap in r²SCAN is typically 20 to 30% too narrow, by our tests.", "With spin–orbit coupling a gap in r²SCAN is usually too narrow, so it needn't be nearer the real one than the gap without."], "values": {"net_doping_per_cm3": [1e+18, 1e+19, 1e+20, 1e+21], "seebeck_coefficient_microvolt_per_K": {"300 K": [-458, -264, -101, -38], "600 K": [-556, -359, -178, -73], "900 K": [-625, -428, -240, -104]}, "seebeck_coefficient_with_scattering_by_density_of_states_microvolt_per_K": {"300 K": [-402, -212, -59, 11], "600 K": [-490, -294, -110, 7], "900 K": [-545, -347, -156, -14]}, "seebeck_coefficient_by_axis_microvolt_per_K": {"best conducting": {"300 K": [-457, -263, -99, -48], "600 K": [-548, -351, -187, -85], "900 K": [-638, -441, -254, -118]}, "second": {"300 K": [-460, -266, -104, -19], "600 K": [-564, -367, -167, -50], "900 K": [-608, -411, -221, -83]}, "third": {"300 K": [-456, -262, -99, -44], "600 K": [-557, -361, -181, -76], "900 K": [-629, -432, -245, -102]}}, "conductivity_over_relaxation_time_1e18_per_ohm_m_s": {"300 K": [0.057, 0.57, 5.3, 29], "600 K": [0.05, 0.5, 4.6, 28], "900 K": [0.041, 0.41, 3.8, 26]}, "conductivity_over_relaxation_time_by_axis_1e18_per_ohm_m_s": {"best conducting": {"300 K": [0.07, 0.69, 6.3, 41], "600 K": [0.059, 0.59, 5.4, 38], "900 K": [0.049, 0.49, 4.7, 36]}, "second": {"300 K": [0.064, 0.63, 5.9, 26], "600 K": [0.057, 0.57, 5.3, 25], "900 K": [0.046, 0.45, 4.2, 23]}, "third": {"300 K": [0.039, 0.39, 3.5, 21], "600 K": [0.034, 0.33, 3.1, 20], "900 K": [0.028, 0.28, 2.6, 18]}}, "fermi_level_above_the_conduction_band_bottom_eV": {"300 K": [-0.07, -0.01, 0.09, 0.31], "600 K": [-0.21, -0.08, 0.06, 0.29], "900 K": [-0.37, -0.19, 0.0, 0.27]}, "conductivity_mass_in_electron_masses": {"300 K": [0.49, 0.5, 0.54, 0.96], "600 K": [0.56, 0.57, 0.61, 1.0], "900 K": [0.69, 0.69, 0.74, 1.1]}, "seebeck_mass_in_electron_masses": {"300 K": [0.76, 0.76, 0.78, 1.3], "600 K": [0.81, 0.82, 0.85, 1.2], "900 K": [0.92, 0.93, 0.97, 1.3]}, "highest_power_factor_over_relaxation_time_1e10_W_per_m_K2_s": {"300 K": 5.6, "600 K": 15, "900 K": 29}, "doping_at_that_power_factor_per_cm3": {"300 K": 5e+19, "600 K": 2e+20, "900 K": 6e+20}, "seebeck_coefficient_at_that_power_factor_microvolt_per_K": {"300 K": -137, "600 K": -125, "900 K": -130}, "gap_of_these_bands_eV": 2.57}, "structure": {"cell": {"a": 13.125, "b": 5.761, "c": 7.564, "beta": 123.87}, "sites": [["Pb", "8f", 0.1587, 0.4907, 0.0026], ["Te", "4a", 0, 0, 0], ["O", "4e", 0, 0.1247, 0.25], ["O", "8f", 0.0553, 0.2978, 0.6282], ["O", "8f", 0.165, 0.1102, 0.1304]], "relaxed_in": "r²SCAN", "starting_structure": "a measured one from the Crystallography Open Database"}, "ground_state": {"method": "r²SCAN", "program": "dft", "energy_above_hull_meV_per_atom": 0, "magnetic_order": "none"}, "notes_on_the_results": {"notes": ["The bands have a gap of 2.57 eV, against a gap of 2.70 eV without spin–orbit coupling.", "Within 0.3 eV of their bottom, the conduction bands have minima at a point near k = (0.99, 0.32, 0) (2 valleys) and at a point near k = (0.6, 0, 0.27) (2 valleys, 0.25 eV higher). Here k is in the reciprocal axes of the conventional cell. Valleys with a barrier of under 15 meV between them count as one."]}, "run_times": {"this_property": ["r²SCAN+SOC single point with band energies, 3 runs (16 atoms, 45 k-points): from 20 s (bands at 50 k-points) to 83 s (bands at 258 k-points) on 16 vCPUs (AMD EPYC), summing to 2.1 min.", "BoltzTraP2, band interpolation and Boltzmann transport (16 atoms, 10 bands, 371 irreducible k-points): 5 s on 4 vCPUs (Intel Xeon).", "BoltzTraP2, band interpolation and search for valleys (16 atoms, 10 bands, 371 irreducible k-points): 3 s on 4 vCPUs (Intel Xeon).", "Together these used 34 vCPU-minutes."]}}